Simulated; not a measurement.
{"formula": "Lu2PuO6", "space_group": "Immm", "property": "electric field gradients and quadrupole couplings", "method": {"name": "r²SCAN+U (U = 1 eV on Pu)", "program": "dft", "known_error": "In our tests on 74 crystals, none a known magnet or with a U, 83 quadrupole couplings lay typically 10% from the measured ones, but small ones can be far off, and in four salts with nearly degenerate d orbitals Fe's Mössbauer splittings were mostly 1.6 to 3 times too large."}, "notes": ["The gradients are for atoms at rest. Vzz is the tensor's principal value of largest size. A coupling is the size of eQVzz/h, for the isotope's tabulated quadrupole moment Q (Stone, IAEA, INDC(NDS)-0833, 2021). A site's number counts its element's sites in the structure's order.", "Spin–orbit coupling is left out, which can move the gradients at and beside Lu and Pu. In our tests it moved some heavy elements' by next to nothing, and Bi's in Bi₂Se₃ by over half.", "The gradients are those of the magnetic state, whose order, uneven filling of the orbitals or slight distortion can give a site a gradient or an asymmetry that the structure's symmetry forbids. Where it makes a site's atoms differ, the largest is given. An NQR line leaves out the hyperfine field of that order, which would split it.", "The remaining notes are on the crystal's structure and ground state.", "With spin–orbit coupling a gap in r²SCAN+U is usually too narrow, so it needn't be nearer the real one than the gap without.", "r²SCAN+U can choose the wrong magnetic order, or give one to a crystal that really has none."], "caution": "Some of these results are doubtful; see the notes after them.", "values": {"sites": {"Lu": {"Vzz_1e21_V_per_m2": 7.07, "asymmetry": 0.71, "isotope": "175Lu", "quadrupole_coupling_size_MHz": 596, "highest_NQR_line_MHz": 121}, "Pu": {"Vzz_1e21_V_per_m2": null}, "O1": {"Vzz_1e21_V_per_m2": -3.29, "asymmetry": 0.86, "Vzz_axis": "along c", "isotope": "17O", "quadrupole_coupling_size_MHz": 2.04, "highest_NQR_line_MHz": 0.551}, "O2": {"Vzz_1e21_V_per_m2": 5.13, "asymmetry": 0.41, "Vzz_axis": "towards a neighbouring Pu", "isotope": "17O", "quadrupole_coupling_size_MHz": 3.18, "highest_NQR_line_MHz": 0.924}}}, "structure": {"cell": {"a": 3.818, "b": 5.253, "c": 10.784}, "sites": [["Lu", "4i", 0, 0, 0.3354], ["Pu", "2a", 0, 0, 0], ["O", "4h", 0, 0.2639, 0.5], ["O", "8l", 0, 0.2449, 0.1586]], "relaxed_in": "r²SCAN+U (U = 1 eV on Pu)", "starting_structure": "a guess, made by putting other elements into a structure that a learned potential had relaxed, and scaling its cell"}, "ground_state": {"method": "r²SCAN+U", "program": "dft", "energy_above_hull_meV_per_atom": 63, "magnetic_order": "antiferromagnetic"}, "notes_on_the_results": {"notes": ["In 10²¹ V/m², Vzz comes out as −17.4 (asymmetry 0.64) at Pu. That isn't given as a value, since the f shell may be partly filled, and this calculation can't be relied on for which of its orbitals are filled.", "By Löwdin's projections, O1's p orbital along the axis of Vzz holds 1.67 electrons, and the two across it 1.58 each on average; O2's p orbital along the axis of Vzz holds 1.51 electrons, and the two across it 1.66 each on average. These counts move charge from anions to cations, so they compare only between sites with like neighbours, and to about 0.03 electron. In our tests an imbalance of under 0.2 electron followed the gradient poorly.", "Where the asymmetry is near 1, Vzz's sign and axis say little.", "The remaining notes are on the crystal's structure and ground state.", "The ground state's moments on plutonium are the spins alone, without the orbital moments that spin–orbit coupling brings. The real moments on plutonium, and their order, may be quite different, or they may vanish.", "The electrons with a U may settle in several states, and this is the lowest that a search found in this cell."]}, "run_times": {"this_property": ["r²SCAN+U single point with electric field gradients (18 atoms, 240 k-points, spin-polarised): 28 s on 16 vCPUs (Intel Xeon).", "r²SCAN+U single point (18 atoms, 240 k-points, spin-polarised): 69 s on 16 vCPUs (Intel Xeon).", "Together these used 26 vCPU-minutes."]}}